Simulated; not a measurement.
{"formula": "Hf3Rh4Si4", "space_group": "Immm", "property": "plasma frequency and Fermi velocity", "method": {"name": "r²SCAN", "program": "The DFT code and BoltzTraP2 26.3.1", "known_error": "In our tests on 28 metals, its plasma frequencies missed the measured ones by 13% in the median and were mostly too high, most of all in the magnets Fe and FeSn, at 1.7 and 2.6 times the measured."}, "notes": ["BoltzTraP2 interpolated the bands from 1483 irreducible k-points. The sums over the Fermi surface are at 300 K, without spin–orbit coupling. The plasma frequency is Drude's, unscreened. All electrons are taken to have one mean free path λ, which isn't calculated. Correlations that make electrons heavier are left out."], "values": {"plasma_frequency_eV": 3.49, "rms_fermi_velocity_1e5_m_per_s": 3.94, "resistivity_times_mean_free_path_1e-16_ohm_m2": 17.5, "lowest_plasma_frequency_eV": 2.47, "highest_plasma_frequency_eV": 4.5, "resistivity_times_mean_free_path_along_best_axis_1e-16_ohm_m2": 11.0, "resistivity_times_mean_free_path_along_worst_axis_1e-16_ohm_m2": 29.7}, "structure": {"cell": {"a": 3.832, "b": 6.822, "c": 12.93}, "sites": [["Hf", "2a", 0, 0, 0], ["Hf", "4j", 0.5, 0, 0.3775], ["Rh", "8l", 0, 0.2977, 0.3275], ["Si", "4h", 0, 0.1887, 0.5], ["Si", "4i", 0, 0, 0.2188]], "relaxed_in": "r²SCAN", "starting_structure": "a calculated one from the Alexandria database"}, "ground_state": {"method": "r²SCAN", "program": "dft", "energy_above_hull_meV_per_atom": 26, "magnetic_order": "none"}, "notes_on_the_results": {"notes": ["The plasma frequency is 4.50 eV along a, 3.19 along c and 2.47 along b, with a root mean square of 3.49. On their own k-mesh, these sums have 0.46 states per eV and atom at the Fermi level.", "The resistivity times λ is 11.0 × 10⁻¹⁶ Ω m² along a, 21.4 along c and 29.7 along b, with a harmonic mean of 17.5."]}, "run_times": {"this_property": ["r²SCAN single point with band energies, 8 runs (11 atoms, 240 k-points): from 9 s (bands at 77 k-points) to 23 s (bands at 320 k-points) on 16 vCPUs (AMD EPYC), summing to 2.4 min.", "BoltzTraP2, band interpolation and Boltzmann transport, 4 runs (11 atoms, 5 bands): from 5 s (77 irreducible k-points) to 19 s (1,483 irreducible k-points) on 4 vCPUs (AMD EPYC), summing to 37 s.", "Together these used 41 vCPU-minutes."]}}